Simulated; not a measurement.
{"material": "amorphous Ge₄₅Te₅₅", "family": "infrared chalcogenide glasses", "design": {"base": "Ge", "second": "Te", "second_percent": 55, "third": null, "third_percent": 0, "fourth": null, "fourth_percent": 0}, "nominal_atomic_percent": {"Ge": 45.0, "Te": 55.0}, "method": "One cell of this glass, which learned potentials quenched from the melt and DFT then relaxed. One cell's values scatter about the glass's. The melts were cooled under a load, which was chosen to bring six trial glasses near their measured densities. So fast a quench leaves more disorder than a real glass has, and the composition may really crystallise or unmix. VASP then calculated the cells in r²SCAN+rVV10 at one k-point, without spin. A cell counts as relaxed if no force is over 0.15 eV/Å. A learned potential proposes how the ions follow a strain or a field, and directions in which it slides are pinned. That can leave one cell's modulus a fifth too high. The moduli are Voigt's averages, an upper bound. Neighbours are counted within 0.4 Å of the sum of their covalent radii but not across four-membered rings, and their means are over the atoms. The mean bond length averages each kind of bond's median. The formation energy is from the elements' crystals and molecules, whose runs had their own cutoff and k-meshes, with no correction. The electrons' responses are plain r²SCAN's. The spectrum is of independent electrons on a finer mesh, with the empty bands raised by HSE06's shift. Tauc's line is fitted where α is 100,000 to 400,000 per cm. The index is at 1550 nm, from that spectrum alone. The index leaves out the defects' absorption, below the Tauc gap or under 0.25 eV in r²SCAN. A nearly gapless cell's index can be a fifth from the others'.", "check_against_measurements": {"summary": "Against measurements on chalcogenide films and glasses, this method's mean error, and its root-mean-square error in a change, were: density 3% low and 4% (32 cases, and 1 with no value); Young's modulus 14% low and 20% (32 cases); index 7% high and 11% (18 cases); dielectric constant κ 4% high and 24% (8 cases, and 2 with no value); Tauc gap 22% low and 29% (27 cases). Over amorphous materials of all sorts, they were 1% high and 2% for 50 bond lengths, and 1% high and 13% for 53 coordination numbers. Between like materials the Tauc gap did no better than predicting no change. There were too few cases to judge dielectric constant κ. No formation energy or thermal conductivity was compared.", "properties": {"density": {"bar": "met", "least_change_taken_as_resolved": "10%"}, "Young's modulus": {"bar": "missed, with an error in a change of 20%, against a bar of 13% and 44% for predicting no change", "least_change_taken_as_resolved": "22%"}, "refractive index": {"bar": "missed, with an error in a change of 11%, against a bar of 3.5% and 22% for predicting no change", "least_change_taken_as_resolved": "13%"}, "mean bond length": {"bar": "missed, with an error in a change of 2.7% among films, against a bar of 2% and 22% for predicting no change", "least_change_taken_as_resolved": "4%"}, "mean coordination number": {"bar": "missed, with an error in a change of 13% (15% among films), against a bar of 10% and 69% for predicting no change", "least_change_taken_as_resolved": "17%"}}, "failed": {"Tauc gap, between like materials": "an error in a change of 29%, against a bar of 9% and 24% for predicting no change"}}, "atoms_in_the_cell": {"Ge": 45, "Te": 55}, "density_g_per_cm3": 5.584, "youngs_modulus_gpa": 29.507, "mean_coordination": 2.88, "mean_bond_length_angstrom": 2.728, "formation_energy_ev_per_atom": 0.06, "refractive_index": 4.625, "bulk_modulus_gpa": 21.137, "shear_modulus_gpa": 11.641, "hse06_gap_between_levels_at_gamma_ev": 0.262, "failures": ["It gave no response to a field. Its gap in r²SCAN is under 0.25 eV, which is too narrow for a finite field."], "structure_from_the_learned_potential": {"cubic_cell_side_angstrom": 14.404, "positions_angstrom": {"Ge": [[10.601, 12.504, 4.121], [7.213, 6.844, 12.516], [9.247, 11.201, 0.246], [11.403, 13.344, 9.3], [5.18, 0.661, 6.384], [5.524, 8.301, 11.189], [12.102, 3.991, 5.403], [13.889, 1.974, 11.108], [12.925, 9.682, 8.445], [7.354, 9.579, 3.739], [7.618, 3.253, 6.358], [0.513, 4.4, 5.196], [3.54, 1.722, 4.672], [7.603, 1.615, 9.76], [9.293, 4.961, 9.334], [5.317, 7.113, 1.504], [1.368, 8.259, 1.24], [3.124, 0.854, 9.528], [3.476, 0.994, 13.588], [11.288, 4.826, 1.265], [1.574, 7.901, 4.911], [0.955, 2.954, 1.214], [9.205, 10.615, 10.312], [0.904, 5.444, 12.597], [0.962, 4.631, 8.987], [8.507, 2.204, 1.709], [11.051, 0.933, 13.821], [4.297, 5.441, 5.68], [8.546, 3.584, 12.973], [11.35, 6.764, 12.399], [1.629, 12.169, 6.78], [11.233, 8.043, 5.307], [9.354, 7.159, 1.685], [6.041, 11.113, 2.145], [1.959, 9.037, 11.972], [2.548, 8.587, 8.071], [2.433, 11.178, 4.4], [3.805, 14.296, 2.891], [6.886, 0.793, 3.094], [9.447, 6.348, 5.851], [12.634, 13.673, 7.146], [1.5, 13.942, 13.365], [2.44, 11.925, 0.288], [5.701, 11.896, 10.935], [9.542, 11.461, 6.414]], "Te": [[7.748, 0.469, 5.638], [0.66, 0.23, 7.228], [12.207, 11.259, 10.579], [9.411, 4.142, 4.426], [3.429, 3.264, 0.509], [2.502, 3.614, 6.908], [12.565, 12.264, 2.182], [0.426, 10.211, 13.98], [5.506, 2.545, 8.248], [0.562, 2.17, 3.66], [4.987, 12.45, 4.317], [13.669, 6.88, 11.036], [10.301, 9.231, 7.685], [3.782, 9.303, 2.165], [5.418, 3.502, 4.051], [8.101, 12.203, 12.358], [2.394, 5.777, 3.648], [5.076, 13.921, 0.615], [9.314, 7.709, 11.019], [6.748, 7.03, 3.821], [14.091, 5.198, 0.61], [3.819, 8.962, 5.815], [9.948, 9.467, 3.248], [11.344, 0.475, 5.274], [9.575, 2.523, 8.125], [7.018, 4.067, 10.952], [0.064, 9.436, 3.533], [13.242, 11.316, 6.232], [4.247, 13.173, 7.985], [1.695, 10.787, 9.136], [11.204, 0.877, 10.982], [0.887, 13.973, 10.803], [2.907, 6.912, 13.443], [4.952, 0.625, 11.516], [8.292, 1.049, 13.681], [11.554, 12.649, 14.066], [8.486, 12.962, 2.376], [7.47, 6.069, 7.548], [11.552, 5.728, 7.446], [6.577, 9.757, 9.326], [11.563, 8.081, 0.188], [11.082, 4.126, 12.463], [3.686, 6.973, 9.771], [2.079, 3.504, 11.244], [11.141, 2.11, 2.048], [13.488, 2.797, 8.54], [7.118, 10.5, 6.144], [12.505, 5.929, 3.501], [7.641, 4.557, 0.784], [1.437, 13.169, 2.528], [7.367, 8.545, 0.259], [14.056, 1.141, 14.265], [8.903, 12.956, 8.607], [0.443, 7.255, 7.155], [4.404, 10.173, 12.727]]}}, "structure_relaxed_by_dft": {"cubic_cell_side_angstrom": 14.516, "positions_angstrom": {"Ge": [[10.864, 12.54, 3.995], [7.317, 6.864, 12.709], [9.222, 11.383, 0.234], [11.384, 13.482, 9.352], [5.217, 0.684, 6.465], [5.584, 8.277, 11.334], [12.208, 4.14, 5.396], [14.092, 2.042, 11.088], [12.931, 9.667, 8.615], [7.434, 9.691, 3.793], [7.705, 3.24, 6.395], [0.573, 4.428, 5.156], [3.652, 1.713, 4.668], [7.573, 1.645, 9.844], [9.316, 5.102, 9.423], [5.364, 7.165, 1.5], [1.376, 8.392, 1.232], [3.191, 0.848, 9.62], [3.618, 0.994, 13.731], [11.401, 5.014, 1.228], [1.614, 7.943, 4.867], [1.0, 2.978, 1.256], [9.172, 10.749, 10.371], [0.801, 5.442, 12.687], [1.048, 4.657, 9.006], [8.616, 2.255, 1.746], [11.162, 0.965, 13.863], [4.188, 5.403, 5.851], [8.596, 3.603, 13.08], [11.466, 6.803, 12.536], [1.547, 12.096, 6.859], [11.288, 8.136, 5.395], [9.233, 7.238, 1.843], [6.076, 11.214, 2.22], [1.956, 9.043, 12.057], [2.662, 8.622, 8.147], [2.452, 11.27, 4.484], [3.945, 14.37, 2.871], [6.939, 0.783, 3.058], [9.522, 6.417, 5.974], [12.727, 13.731, 7.209], [1.565, 14.12, 13.454], [2.461, 12.029, 0.209], [5.578, 11.926, 11.08], [9.6, 11.521, 6.472]], "Te": [[7.783, 0.531, 5.651], [0.712, 0.097, 7.273], [12.276, 11.409, 10.62], [9.509, 4.197, 4.508], [3.532, 3.221, 0.658], [2.466, 3.465, 6.895], [12.747, 12.706, 1.971], [0.41, 10.268, 13.999], [5.535, 2.653, 8.239], [0.602, 2.148, 3.682], [5.028, 12.483, 4.395], [13.731, 6.966, 11.105], [10.303, 9.286, 7.831], [3.837, 9.353, 2.154], [5.498, 3.591, 4.231], [8.033, 12.314, 12.439], [2.501, 5.796, 3.627], [5.173, 13.865, 0.559], [9.419, 7.843, 11.261], [6.811, 7.122, 3.815], [14.201, 5.241, 0.712], [3.82, 9.089, 5.789], [10.026, 9.547, 3.254], [11.412, 0.425, 5.324], [9.614, 2.599, 8.26], [7.054, 4.138, 11.046], [0.094, 9.527, 3.516], [13.343, 11.307, 6.402], [4.288, 13.293, 8.032], [1.818, 10.831, 9.273], [11.24, 1.011, 10.944], [0.952, 14.107, 10.871], [2.832, 6.895, 13.513], [5.041, 0.629, 11.589], [8.38, 1.071, 13.824], [11.519, 12.726, 14.014], [8.564, 13.087, 2.441], [7.484, 6.112, 7.629], [11.664, 5.775, 7.528], [6.562, 9.839, 9.485], [11.689, 7.96, 0.294], [11.162, 4.122, 12.677], [3.791, 6.918, 9.828], [2.103, 3.519, 11.309], [11.245, 2.227, 2.012], [13.671, 2.782, 8.504], [7.19, 10.454, 6.247], [12.549, 6.127, 3.553], [7.61, 4.575, 0.749], [1.544, 13.332, 2.455], [7.391, 8.637, 0.267], [14.22, 1.262, 14.277], [8.854, 13.014, 8.662], [0.537, 7.347, 7.162], [4.402, 10.146, 12.894]]}}, "run_times": ["melt and quench on a learned NEP in LAMMPS, and an anneal on PET-MAD-S 1.6, 6 runs (100 atoms): 1,172 to 1,862 s each on 4 vCPUs (AMD EPYC).", "r²SCAN+rVV10 relaxation in VASP, 6 runs (100 atoms): 394 to 1,189 s each on 16 vCPUs (AMD EPYC, Intel Xeon).", "a step, with no result, 4 runs: 51 to 94 s each on 16 vCPUs (AMD EPYC, Intel Xeon).", "r²SCAN+rVV10 elastic constants in VASP, 6 runs (100 atoms): 526 to 1,320 s each on 16 vCPUs (AMD EPYC, Intel Xeon).", "HSE06 levels in VASP, 4 runs (100 atoms): 149 to 230 s each on 16 vCPUs (AMD EPYC, Intel Xeon).", "r²SCAN optical spectrum in VASP, 4 runs (100 atoms): 399 to 765 s each on 16 vCPUs (AMD EPYC, Intel Xeon)."]}